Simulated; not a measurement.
{"formula": "C6H12O4·H2O", "space_group": "C2", "property": "refractive index and optical absorption", "method": {"name": "r²SCAN+rVV10 by independent particles, moved to HSE06's gap, without excitons, local fields, phonons or spin–orbit coupling", "program": "dft", "known_error": "In our tests on three crystals of molecules or rare-gas atoms the refractive index was 6 to 9% too high, partly because their relaxed cells are denser than the measured ones."}, "notes": ["The onsets rest on HSE06's gap, which is too narrow in such crystals, and leave out excitons, which lower a real edge and so take back much of that error, or reverse it. In our two tests, that gap lay 0.3 and 0.4 eV above the measured edge of absorption.", "Coordinates of k are in the reciprocal axes of the conventional cell.", "The remaining notes are on the crystal's structure and ground state.", "In a crystal of molecules, the gap in r²SCAN+rVV10 was typically 35 to 45% narrower than by G₀W₀ in our tests."], "caution": "The crystal's structure or ground state is in some doubt; see the notes after the results.", "structure": {"cell": {"a": 10.473, "b": 7.233, "c": 5.047, "beta": 103.13}, "sites": [["C", "4c", 0.0741, 0, 0.524], ["C", "4c", 0.0752, 0.6498, 0.5314], ["C", "4c", 0.1305, 0.8257, 0.6772], ["H", "4c", 0.0443, 0.2661, 0.8891], ["H", "4c", 0.0813, 0.5245, 0.1862], ["H", "4c", 0.1001, 0.0055, 0.3246], ["H", "4c", 0.1112, 0.5292, 0.6589], ["H", "4c", 0.1079, 0.8271, 0.8784], ["H", "4c", 0.22, 0.1596, 0.7018], ["H", "4c", 0.2373, 0.8252, 0.7072], ["O", "2a", 0, 0.3455, 0], ["O", "4c", 0.1181, 0.638, 0.2825], ["O", "4c", 0.1236, 0.1614, 0.6754]], "relaxed_in": "r²SCAN+rVV10", "starting_structure": "a measured one from the Crystallography Open Database"}, "values": {"refractive_index_at_long_wavelengths": 1.56, "electronic_permittivity": 2.44, "refractive_index_at_589_nm": 1.57, "refractive_index_at_589_nm_by_polarisation": {"at 41° from a": 1.56, "along b": 1.57, "at 28° from c": 1.59}, "birefringence_at_long_wavelengths": 0.023, "birefringence_at_589_nm": 0.024, "abbe_number": 79, "onset_of_direct_absorption_at_1_per_μm_eV": 7.77, "onset_above_band_gap_eV": 0.35, "onset_of_direct_absorption_at_10_per_μm_eV": 7.85, "direct_absorption_at_589_nm_per_μm": 0, "efficiency_of_an_ideal_solar_cell_0.5_μm_thick_by_direct_absorption_percent": 0.0}, "ground_state": {"method": "r²SCAN+rVV10", "program": "dft", "energy_above_hull_meV_per_atom": 123, "magnetic_order": "none"}, "notes_on_the_results": {"notes": ["Every transition is moved up by 1.28 eV, which makes the least direct gap 7.77 eV, as in HSE06. The band gap in HSE06 is 7.42 eV, and without phonons nothing is absorbed between the two.", "The transition across r²SCAN+rVV10's least direct gap, at a point near k = (0.17, 0.01, −0.18), is weak: its Kane energy 2|p|²/m is 0.25 eV, as a mean over polarisations. The first transition at that point whose mean Kane energy is 1 eV or more lies 2.31 eV higher. But absorption is strong just above that gap, so the transition across the least direct gap doesn't describe the edge.", "The polarisations' onsets lie close together: their spread, from where one reaches 1 per μm to where all do, is 0.03 eV.", "Up to 15 eV, the mean ε₂, smoothed by 0.1 eV, has peaks of 0.46 at 7.9 eV, 0.74 at 8.5 eV, 2.8 at 12.7 eV and 3.1 at 13.8 eV.", "The remaining notes are on the crystal's structure and ground state.", "Its volume ends 6% smaller than in the measured structure from which it began. The calculation leaves out thermal and zero-point expansion.", "Learned potentials relaxed some other structures of this formula and put them higher, and DFT didn't calculate them, so one may still be lower."]}, "run_times": {"this_property": ["HSE06 single point with band energies (25 atoms, 36 k-points, bands at 6 k-points): 15 s on 16 vCPUs (AMD EPYC).", "r²SCAN+rVV10 single point with independent-particle optics (25 atoms, 96 k-points, 48-point k-mesh for the optics, 89 bands, k·p interpolation between the k-points): 19 s on 16 vCPUs (AMD EPYC).", "r²SCAN+rVV10 single point with independent-particle optics (25 atoms, 96 k-points, 1 k-point for the optics, 40 empty bands): 11 s on 16 vCPUs (AMD EPYC).", "Together these used 12 vCPU-minutes."]}}